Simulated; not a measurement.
{"formula": "Ba(PF6)F", "space_group": "P-1", "property": "point defect", "of": {"defect": "Cl on F's site", "site": ["F", "2i", 0.2837, 0.5905, 0.5946]}, "method": {"name": "HSE06 supercell at one k-point, with the atoms held where r²SCAN left them after a search in PBEsol, and corrected for its size", "program": "VASP 6.6.1, with our DFT code for the band gap and the permittivities, and pydefect 0.10.1 for the correction"}, "notes": ["An electron that might trap itself beside it wasn't sought. Only the nearest neighbours are listed, so longer bonds may be left out.", "The remaining notes are on the crystal's structure and ground state.", "The gap of a halide in r²SCAN is typically 25 to 35% too narrow, by our tests."], "caution": "Some of these results are doubtful; see the notes after them.", "values": {"host_band_gap_eV": 8.68, "stable_charges": null, "transition_levels": [{"charges": "+2/+1", "above_valence_band_eV": 1.59, "below_conduction_band_eV": 7.1}, {"charges": "+1/0", "above_valence_band_eV": 1.73, "below_conduction_band_eV": 6.95}, {"charges": "0/-2", "above_valence_band_eV": null, "below_conduction_band_eV": null}]}, "structure": {"cell": {"a": 4.705, "b": 7.306, "c": 7.516, "alpha": 106.23, "beta": 102.12, "gamma": 90.3}, "sites": [["Ba", "2i", 0.1691, 0.3317, 0.2772], ["P", "2i", 0.3576, 0.1907, 0.7951], ["F", "2i", 0.1096, 0.0691, 0.8459], ["F", "2i", 0.1492, 0.1808, 0.5941], ["F", "2i", 0.2149, 0.386, 0.8942], ["F", "2i", 0.2837, 0.5905, 0.5946], ["F", "2i", 0.3951, 0.6865, 0.2478], ["F", "2i", 0.4367, 0.7954, 0.9973], ["F", "2i", 0.5048, 0.0045, 0.2964]], "relaxed_in": "r²SCAN", "starting_structure": "a guess, made by putting other elements into another crystal's structure, and relaxing or resizing it with learned potentials"}, "ground_state": {"method": "r²SCAN", "program": "our DFT code", "energy_above_hull_meV_per_atom": 0, "magnetic_order": "none"}, "notes_on_the_results": {"notes": ["Charges from +2 to −2 were calculated, in a supercell of 90 atoms whose images lie 10.7 Å apart. There, at one mean-value k-point, away from Γ, VASP relaxed 20 defect structures with PBEsol, and then, with r²SCAN, the best at each charge that the defect held. A relaxation stops, often at its first step in the second functional, once it is predicted to gain under 4 meV more in the first or 8 meV in the second, and that gain is counted. One that runs out of steps may have up to 50 meV left. The size correction (after Kumagai and Oba) uses a static permittivity of 6.5 to 7.9 by axis. Of three sites it is on the one that is lowest at a charge of 0, by 0.01 and 0.05 eV in PBEsol. Its other charges were started only there, and on another site its levels may differ. Of the seven sites that F has, only three were calculated.", "VASP then ran HSE06 on five of the defect's structures and on the perfect cell, with the atoms held. Those are the states that were stable in r²SCAN or might become so, and the hybrid hasn't tested any other charge. The valence-band top is the perfect cell's highest level, moved by r²SCAN's step from its k-point to the true top, and the gap of 8.7 eV is HSE06's by our DFT code.", "The study in r²SCAN has these doubts. At a charge of −2, but for the move of the conduction-band bottom to HSE06's, electrons are bound hardly more deeply than in the perfect crystal, if at all, and may lie on the host. So that charge isn't counted. Whether a charge more negative than 0 is stable isn't known, since that turns on an energy that this method can't give. The hybrid ran only on its structures, so a level beside a charge of −2 isn't settled here either.", "As the Fermi level rises through the gap, the defect's charge seems to go from +2 to +1, then 0, then −2. (+2/+1) lies 1.59 eV above the valence-band top and 7.10 eV below the conduction-band bottom. (+1/0) lies 1.73 eV above the valence-band top and 6.95 eV below the conduction-band bottom. (0/−2) isn't settled, and came out 6.28 eV above the valence-band top and 2.41 eV below the conduction-band bottom. It takes more than one electron at once (negative U), and there the charge −1 lies 1.19 eV higher.", "Counting from the valence-band top, the study from r²SCAN's energies, in the same gap, has (+2/+1) at 1.44 eV; (+1/0) at 1.86 eV; (0/−2) at 6.18 eV. Not all of that study's levels are settled.", "At a charge of 0, it has 8 F at 2.81 to 3.32 Å and 3 Ba at 2.84 to 2.89 Å, where F had 3 Ba at 2.52 to 2.55 Å and 8 F at 2.85 to 3.05 Å (of which 1 F is now 3.48 Å away), and lies 0.5 Å off the site. At a charge of +1, with one unpaired electron and 97% of the atoms' spin on one Cl and one F, it has 4 F at 2.26 to 2.87 Å, where F had 3 Ba at 2.52 to 2.55 Å and 8 F at 2.85 to 3.05 Å (of which 3 Ba are now 2.95 to 3.09 Å away and 4 F are now 3.13 to 3.41 Å away), and lies 0.6 Å off the site. At a charge of −2, it has 10 F at 2.89 to 3.35 Å and 3 Ba at 2.91 to 2.99 Å, where F had 3 Ba at 2.52 to 2.55 Å and 9 F at 2.85 to 3.10 Å, and lies 0.4 Å off the site, and one Ba atom has moved 0.9 Å away from the defect's site. At a charge of +2, it has 5 F at 1.80 to 2.85 Å, where F had 3 Ba at 2.52 to 2.55 Å and 8 F at 2.85 to 3.05 Å (of which 3 Ba are now 2.87 to 3.59 Å away and 3 F are now 3.50 to 3.70 Å away), and lies 1.1 Å off the site, and one Ba atom has moved 1.2 Å away from the defect's site.", "The charge +1 is stable by only 0.07 eV, which is within this method's error, so it may not be stable at all. In the study in r²SCAN, the last hole at a charge of +2 and +1 is bound hardly more deeply, if at all, than one that traps itself in the perfect crystal, which gains 1.88 eV with its self-interaction avoided. So it may belong or pass to the host, and those charges may not be stable. HSE06 often makes so wide a gap too narrow, by a few tenths of an eV or, in the widest, by over 2 eV, so levels may lie further from one edge or both than is given, and one just inside the true gap may be missed."], "on_the_method": {"known_error": "This sort of defect wasn't checked systematically, but donors' levels deeper than 0.1 eV were 0.3 eV from measured ones on average, and anion vacancies' 0.5 eV."}}, "run_times": {"this_property": ["Our DFT code, r²SCAN single point (18 atoms, 45 k-points): 16 s on 4 vCPUs (Intel Xeon).", "Our DFT code, HSE06 single point (18 atoms, 24 k-points): 69 s on 16 vCPUs (Intel Xeon).", "Our DFT code, r²SCAN single point with band energies (18 atoms, 96 k-points, bands at 4 k-points): 17 s on 16 vCPUs (Intel Xeon).", "Our DFT code, r²SCAN DFPT Γ-point phonons, permittivity and Born charges with their ground state (18 atoms, 45 k-points, further k-points of its own for the field's response): 32 s on 16 vCPUs (AMD EPYC).", "pydefect, finite-size charge corrections, 22 runs: 2 to 4 s each on 4 vCPUs, summing to 54 s.", "Its runs, timed or not, include those on the perfect crystal, and the semilocal search for the defect's structures."]}}